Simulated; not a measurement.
{"formula": "MoC", "space_group": "P6_3/mmc", "property": "relaxed structure and ground state", "method": {"name": "r²SCANh", "program": "dft", "in_general": "The crystal is relaxed with density functional theory in a plane-wave PAW code, using r²SCANh, a hybrid of r²SCAN with a tenth of exact exchange, with spin. DFT starts from a learned potential's guess (PET-MAD or PET-OMat) where that lies near the starting structure, and from the starting structure too where the guess goes far. A few collinear magnetic orders are tried wherever a moment survives, and the relaxation keeps the starting symmetry unless such an order lowers it. All this is at 0 K, for perfectly ordered crystals, without zero-point energy, spin–orbit coupling, a Hubbard U or long-range dispersion forces. Here r²SCAN relaxes each crystal first and searches its magnetic orders. r²SCANh then relaxes it again on a coarser k-mesh, and its energy is corrected to the usual mesh by the change that r²SCAN shows between the two. That leaves an error of about 2 meV per atom in an insulator, and up to 20 in a metal. Where both functionals give a crystal no moments and a gap of over 0.15 eV, and r²SCAN shows that the coarser mesh displaces its structure, that is corrected in the same way."}, "notes": ["r²SCANh began from r²SCAN's result, and ran on a coarser k-mesh. Its energy is corrected to the usual mesh by the change that r²SCAN shows between the two, which in a metal leaves it uncertain by 5 to 20 meV per atom."], "values": {"volume_Å3_per_atom": 10.36, "density_g_per_cm3": 8.65, "formation_energy_eV_per_atom": 0.104, "band_gap_eV": 0.0, "magnetic_order": "none"}, "structure": {"cell": {"a": 3.024, "c": 10.466}, "sites": [["Mo", "4f", "1/3", "2/3", 0.619], ["C", "2a", 0, 0, 0], ["C", "2c", "1/3", "2/3", 0.25]], "relaxed_in": "r²SCANh", "starting_structure": "a calculated one from the Materials Project", "before_relaxation": {"space_group": "P6_3/mmc", "cell": {"a": 2.993, "c": 10.93}, "sites": [["Mo", "4f", "1/3", "2/3", 0.6212], ["C", "2a", 0, 0, 0], ["C", "2c", "1/3", "2/3", 0.25]]}}, "notes_on_the_results": {"notes": ["Relaxed MoC: space group P6_3/mmc, 8 atoms in the primitive cell, 10.36 Å³ per atom, 8.65 g/cm³", "Neighbours: Mo has 6 C (3 at 2.14 and 3 at 2.22 Å) and 10 Mo (1 at 2.74, 6 at 3.02 and 3 at 3.04 Å) [MoC₆ octahedron, angles 86 to 92°]. C1 has 6 Mo at 2.14 Å. C2 has 6 Mo at 2.22 Å.", "DFT ends in this structure both from the starting structure and from a learned potential's guess. Those two relaxations were in r²SCAN, from whose result r²SCANh went on.", "Formation energy: 0.104 eV per atom, from bcc Mo (space group Im-3m) and graphite (space group P6_3/mmc).", "Magnetism: no moments. No lower state with moments came from a search in r²SCAN, or from a start with high spins in r²SCANh.", "r²SCAN had relaxed the crystal to 10.46 Å³ per atom.", "Band gap (r²SCANh): none, so it is a metal."]}, "run_times": {"this_calculation": ["The learned potential PET-MAD, first guess at the structure, which DFT may not use (8 atoms): 12 s on 4 vCPUs (AMD EPYC).", "r²SCAN single point, 12 runs (8 atoms): from 3 s (576 k-points, light settings) to 7 s (576 k-points, spin-polarised, light settings) on 4 vCPUs (AMD EPYC), summing to 59 s.", "r²SCAN single point, 2 runs (16 atoms, 288 k-points, spin-polarised, light settings): 8 to 9 s each on 16 vCPUs (Intel Xeon).", "r²SCAN relaxation, 2 runs (8 atoms): 5 s (243 k-points, 6 steps) and 9 s (576 k-points, 10 steps) on 4 vCPUs (AMD EPYC).", "r²SCAN relaxation (8 atoms, 1,280 k-points, 6 steps): 5 s on 16 vCPUs (Intel Xeon).", "r²SCANh single point, 3 runs (8 atoms, 192 k-points): from 14 s to 2.3 min (spin-polarised) on 16 vCPUs, summing to 4.2 min.", "r²SCANh relaxation (8 atoms, 192 k-points, 5 steps): 2.0 min on 16 vCPUs (AMD EPYC).", "Together these used 1.8 vCPU-hours."]}}